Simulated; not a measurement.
{"formula": "MgCdPtO4", "space_group": "Imma", "property": "spin–orbit splittings at the band edges", "method": {"name": "r²SCAN with spin–orbit coupling", "program": "dft", "known_error": "In our tests on 11 semiconductors with no atom heavier than tellurium, r²SCAN's split-off energies were typically 5% under the measured ones (in Carrier and Wei, arXiv:cond-mat/0403409), while its gaps are usually too narrow, and its spin splittings have had only one test against measurement (Sakano et al., arXiv:1205.3005)."}, "notes": ["The bands, and so the gap, were made self-consistent with spin–orbit coupling, with no atom moved.", "The crystal has an inversion, which with time reversal keeps every level twofold, so no band's spins are split.", "Coordinates of k are in the reciprocal axes of the conventional cell.", "The remaining notes are on the crystal's structure and ground state.", "The gap of an oxide of Zn, Cd, In or tetravalent Sn in r²SCAN is often half the real one."], "values": {"r²SCAN_gap_without_the_coupling_eV": 1.37, "r²SCAN_gap_with_the_coupling_eV": 1.39, "valence_top_at": "zone-boundary point k = (0, 0, 1)", "conduction_bottom_at": "zone-boundary point k = (0, 0, 1)", "valence_spin_splitting_meV": 0, "valence_spin_splitting_coefficient_α_eV_Å": 0, "conduction_spin_splitting_meV": 0, "conduction_spin_splitting_coefficient_α_eV_Å": 0}, "structure": {"cell": {"a": 6.099, "b": 6.312, "c": 8.843}, "sites": [["Mg", "4c", 0.25, 0.25, 0.25], ["Cd", "4e", 0, 0.25, 0.6459], ["Pt", "4a", 0, 0, 0], ["O", "8h", 0, 0.035, 0.2282], ["O", "8i", 0.2119, 0.25, 0.0094]], "relaxed_in": "r²SCAN", "starting_structure": "a calculated one from the Alexandria database"}, "ground_state": {"method": "r²SCAN", "program": "dft", "energy_above_hull_meV_per_atom": 0, "magnetic_order": "none"}, "notes_on_the_results": {"notes": ["Without the coupling, the valence edge at the zone-boundary point k = (0, 0, 1) has three levels within 378 meV. With it, the second pair of levels there lies 279 meV lower than the first, and the third 552 meV lower. The closest fit to one threefold level has a split-off energy of 325 meV. That doesn't count as a value, since levels so far apart may be unrelated, and fit by chance.", "Without the coupling, the conduction edge isn't a threefold level that lies clear of the other bands, so it gets no split-off energy."]}, "run_times": {"this_property": ["r²SCAN+SOC single point with band energies (14 atoms, 4×4×4 k-mesh, with a search for the band edges over many further k-points): 6 s on 16 vCPUs (AMD EPYC)."]}}